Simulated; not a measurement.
{"formula": "La7Ir5", "space_group": "C2/m", "property": "Mössbauer parameters", "of": {"nucleus": "193Ir"}, "method": {"name": "r²SCAN", "program": "dft", "known_error": "These runs use's own PAW data, which differ from the ground state's."}, "notes": ["Spin–orbit coupling is left out, which can move the gradients at and beside Ir. In our tests it moved some heavy elements' by next to nothing, and Bi's in Bi₂Se₃ by over half."], "values": {"sites": {"Ir1": {"isomer_shift_mm_per_s": 3.54, "quadrupole_splitting_mm_per_s": 1.12, "Vzz_1e21_V_per_m2": 7.05, "asymmetry": 0.42, "Vzz_axis": "at 34° to its shortest bond (to La)"}, "Ir2": {"isomer_shift_mm_per_s": 2.73, "quadrupole_splitting_mm_per_s": -2.35, "Vzz_1e21_V_per_m2": -14.6, "asymmetry": 0.5, "Vzz_axis": "at 85° to its shortest bond (to La)"}, "Ir3": {"isomer_shift_mm_per_s": 3.53, "quadrupole_splitting_mm_per_s": 0.7, "Vzz_1e21_V_per_m2": 4.34, "asymmetry": 0.51, "Vzz_axis": "at 60° to its shortest bond (to La)"}}, "mean_isomer_shift_mm_per_s": 3.21}, "structure": {"cell": {"a": 13.743, "b": 4.096, "c": 12.378, "beta": 105.55}, "sites": [["La", "2a", 0, 0, 0], ["La", "4i", 0.1545, 0, 0.5497], ["La", "4i", 0.2374, 0, 0.8604], ["La", "4i", 0.4554, 0, 0.7144], ["Ir", "2d", 0, 0.5, 0.5], ["Ir", "4i", 0.1964, 0, 0.3125], ["Ir", "4i", 0.3859, 0, 0.0765]], "relaxed_in": "r²SCAN", "starting_structure": "a calculated one from the Alexandria database"}, "ground_state": {"method": "r²SCAN", "program": "dft", "energy_above_hull_meV_per_atom": 9, "magnetic_order": "none"}, "notes_on_the_results": {"notes": ["The parameters are for atoms at rest. Velocities are for the γ ray of 73 keV. The splitting has the sign of eQVzz, for the ground level's tabulated quadrupole moment Q of +751 mb (Stone, IAEA, INDC(NDS)-0833, 2021). A site's number counts its element's sites in the structure's order.", "By Löwdin's projections in the DFT code, Ir1's d orbitals hold 8.17 electrons, and dxy + dx²−y² − (dxz + dyz)/2 − dz² is +0.06, with z along the axis of Vzz; Ir2's d orbitals hold 8.21 electrons, and dxy + dx²−y² − (dxz + dyz)/2 − dz² is −0.01, with z along the axis of Vzz; Ir3's d orbitals hold 8.18 electrons, and dxy + dx²−y² − (dxz + dyz)/2 − dz² is +0.03, with z along the axis of Vzz. These counts move charge from anions to cations, so they compare only between sites with like neighbours, and to about 0.03 electron. A positive imbalance makes Vzz more positive, but uneven p orbitals, which aren't counted, often outweigh it.", "The isomer shift is against Ir metal, from the density at the nucleus by a straight line that is fitted to the measured shifts of 7 sites. So few sites make the known error itself unsure, and five of them are complex ions, which we calculated in salts of our own choice."]}, "run_times": {"this_property": ["r²SCAN single point with electric field gradients (12 atoms, 640 k-points): 49 s on 16 vCPUs (Intel Xeon).", "r²SCAN single point with electric field gradients on a coarser k-mesh as a check (12 atoms, 288 k-points): 1.8 min on 4 vCPUs (Intel Xeon).", "r²SCAN single point (12 atoms, 288 k-points): 24 s on 16 vCPUs (AMD EPYC).", "Together these used 27 vCPU-minutes."]}}